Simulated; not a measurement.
{"formula": "Eu3Ag2In9", "space_group": "Immm", "property": "Bader charges", "method": {"name": "r²SCAN, with Bader's analysis of the density", "program": "our DFT code", "known_error": "In our tests on over 100 crystals, our DFT code's and VASP's mean charges of an element differed by 0.01 e in the median, and by about 0.3 e at most, in perchlorates, where our DFT code's match a calculation with all the electrons."}, "notes": ["Sites are numbered by element in the order of the structure's list, and are given only where an element's atoms differ by 0.05 e or more.", "A Bader charge is not an oxidation state: in a salt it's usually smaller, and in an alloy it also counts how the atoms share the space.", "Our own script averages the atoms' charges, and gives any maximum of the density on a bond between two like atoms of a non-metal or metalloid to those atoms.", "Electrons between the atoms, as in an electride, count as an atom's unless the density has a maximum there.", "The remaining notes are on the crystal's structure and ground state.", "r²SCAN puts Eu's filled 4f levels too high, which narrows the gap of a compound of divalent Eu or closes it, and its volume can be 5% too small.", "r²SCAN can choose the wrong magnetic order in a metal."], "caution": "The crystal's structure or ground state is in some doubt; see the notes after the results.", "values": {"mean_charges_e": {"Eu": 1.25, "Ag": -0.44, "In": -0.32}, "charges_of_unlike_sites_e": {"In1": -0.12, "In2": -0.28, "In3": -0.41}, "mean_basin_volumes_Å3": {"Eu": 22.3, "Ag": 23.3, "In": 27.1}}, "structure": {"cell": {"a": 4.789, "b": 10.713, "c": 13.919}, "sites": [["Eu", "2a", 0, 0, 0], ["Eu", "4i", 0, 0, 0.3018], ["Ag", "4h", 0, 0.1807, 0.5], ["In", "2d", 0.5, 0, 0.5], ["In", "8l", 0, 0.2845, 0.1416], ["In", "8l", 0, 0.3667, 0.3492]], "relaxed_in": "r²SCAN", "starting_structure": "a calculated one from the Open Quantum Materials Database"}, "ground_state": {"method": "r²SCAN", "program": "our DFT code", "energy_above_hull_meV_per_atom": 0, "magnetic_order": "antiferromagnetic", "kind_of_order_is_decided_in_this_method": false}, "notes_on_the_results": {"notes": ["The remaining notes are on the crystal's structure and ground state.", "The magnetic order is undecided, since the lowest states are too close to rank with confidence."]}, "run_times": {"this_property": ["Our DFT code, r²SCAN single point with Bader charges (28 atoms, 160 k-points, spin-polarised): 4.2 min on 16 vCPUs (AMD EPYC)."]}}